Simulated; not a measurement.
{"formula": "CuNiSbS3", "space_group": "P2_12_12_1", "property": "point defect", "of": {"defect": "Ni on Cu's site"}, "method": {"name": "r²SCAN supercell at one k-point, searched from several starting structures in PBEsol, corrected for its size, and set against HSE06's band edges", "program": "VASP 6.6.1, with our DFT code for the band edges and the permittivity, and pydefect 0.10.1 for the correction", "known_error": "This sort of defect wasn't checked systematically, but donors' levels deeper than 0.1 eV were 0.4 eV from measured ones on average, and anion vacancies' 0.6 eV; formation energies were 0.5 eV off for Schottky and Frenkel pairs, nearly all in halides, and a like calculation of neutral oxygen vacancies was 0.8 eV off."}, "notes": ["Charges from +3 to −1 were calculated, in a supercell of 96 atoms whose images lie 12.3 Å apart. There, at one mean-value k-point, away from Γ, VASP relaxed 25 defect structures with PBEsol, and then, with r²SCAN, the best at each charge that the defect held. A relaxation stops, often at its first step in the second functional, once it is predicted to gain under 4 meV more in the first or 8 meV in the second, and that gain is counted. One that runs out of steps may have up to 50 meV left. The size correction (after Kumagai and Oba) uses a static permittivity of 22 to 29 by axis, from our DFT code's perturbation theory with r²SCAN. That functional gives this crystal a direct gap of only 0.50 eV, so the permittivity is a rough one, from a coarse k-mesh that avoids the points of high symmetry.", "Where Ni has a partly filled d or f shell, its levels are less sure, since r²SCAN misplaces such a shell.", "The remaining notes are on the crystal's structure and ground state.", "r²SCAN puts Cu's and Ag's filled d levels too high, so such a compound's gap is typically 0.6 to 1.1 eV too narrow, and can close."], "caution": "Some of these results are doubtful; see the notes after them.", "structure": {"cell": {"a": 4.907, "b": 7.44, "c": 12.326}, "sites": [["Cu", "4a", 0.0201, 0.1209, 0.4366], ["Ni", "4a", 0.0081, 0.6291, 0.7488], ["Sb", "4a", 0.0458, 0.1275, 0.1331], ["S", "4a", 0.2146, 0.1253, 0.9094], ["S", "4a", 0.223, 0.6296, 0.9075], ["S", "4a", 0.2191, 0.3768, 0.7045]], "relaxed_in": "r²SCAN", "starting_structure": "a calculated one from the Materials Project"}, "values": {"host_band_gap_eV": 1.42, "stable_charges": [1, 0, -1], "transition_levels": [{"charges": "+1/0", "above_valence_band_eV": 0.71, "below_conduction_band_eV": 0.71}, {"charges": "0/-1", "above_valence_band_eV": 1.08, "below_conduction_band_eV": 0.34}], "formation_energy_with_fermi_level_at_valence_band_top_eV": {"+1": -0.38, "0": 0.33, "-1": 1.41}, "formation_energy_with_fermi_level_in_mid_gap_eV": 0.33, "growth_for_these_energies": {"favours_the_defect": "most", "chemical_potentials_from_elements_at_0_K_eV": {"Ni": -0.52, "Cu": -0.36}, "in_equilibrium_with": ["solid Ni₃S₄ from the Materials Project", "solid Sb₂S₃ from the Materials Project", "solid NiSbS from the Materials Project"]}, "opposite_growth": {"chemical_potentials_from_elements_at_0_K_eV": {"Ni": -0.63, "Cu": -0.38}, "in_equilibrium_with": ["solid Ni₃S₄ from the Materials Project", "solid Sb₂S₃ from the Materials Project", "solid Cu₉Sb₄S₁₂ (structure by analogy)"], "adds_to_formation_energy_eV": 0.1}, "unpaired_electrons": {"+1": 2, "0": 1, "-1": 0}, "capture_of_a_carrier": {"charge_before": 1, "captures": "electron", "zero_phonon_line_eV": 0.71, "relaxation_energy_eV": 0.08, "mean_phonon_energy_meV": null, "huang_rhys_factor": null, "classical_barrier_to_nonradiative_capture_eV": null, "emission_peak_if_radiative_eV": 0.63, "emission_width_at_300_K_eV": 0.15}}, "ground_state": {"method": "r²SCAN", "program": "our DFT code", "energy_above_hull_meV_per_atom": 0, "magnetic_order": "none"}, "notes_on_the_results": {"notes": ["Aligned by the mean electrostatic potential, HSE06's valence-band top lies 0.59 eV below r²SCAN's, and its conduction-band bottom 0.35 eV above r²SCAN's, whose gap is 0.48 eV with the supercell's settings. These values leave out spin–orbit coupling, which narrows the ground state's gap by 0.02 eV. Unless it is said below, a deep level stays put while those edges move, so its depth changes by that edge's shift.", "At a charge of +1, with two unpaired electrons and 63% of the atoms' spin on one Ni, it has 4 S at 2.23 to 2.27 Å, where Cu had 4 S at 2.27 Å. At a charge of 0, with one unpaired electron and 62% of the atoms' spin on one Ni, it has 4 S at 2.19 to 2.26 Å, where Cu had 4 S at 2.27 Å. At a charge of −1, it has 4 S at 2.19 Å, where Cu had 4 S at 2.27 Å.", "At a charge of +1 the defect can capture an electron from the conduction-band bottom, which frees 0.71 eV. The atoms then move, by 1.4 amu^½ Å in mass-weighted distance, and give 0.08 eV to phonons, so the emission peaks at 0.63 eV. Of that relaxation, 0.02 eV is the correction for the cell's size, mostly for the ions' polarisation beyond it. The motion and its forces are only those within the cell. They relax too little within the cell for the phonons' energy to be told from noise, but by a classical estimate the band is 0.15 eV wide at half its height at 300 K. As it came, that energy is 24 meV, for a Huang–Rhys factor of 3.3, which is only for information. The two states' parabolas cross 1.2 eV up, which is the classical barrier to capture without light. Any error in HSE06's gap passes into these energies. This isn't the light of a transition within Ni's own d or f shells, which wasn't calculated. With so little relaxation the barrier can't be told from noise either. In our tests in GaN, this method's emission peaks were 0.15 to 0.9 eV too low.", "With the Fermi level less than 0.38 eV above the valence-band top, or less than 0.01 eV below the conduction-band bottom, its energy is below zero, so it would form until it had pushed the Fermi level back.", "The level (0/−1) lies inside r²SCAN's own conduction band, and would leave the gap if it moved with that edge to HSE06's. Only the nearest neighbours are listed, so longer bonds may be left out."]}, "run_times": {"this_property": ["Our DFT code, r²SCAN single point (24 atoms, 24 k-points): 29 s on 4 vCPUs (AMD EPYC).", "Our DFT code, HSE06 single point with band energies (24 atoms, 54 k-points, bands at 5 k-points): 7.3 min on 32 vCPUs (AMD EPYC).", "Our DFT code, r²SCAN single point with band energies (24 atoms, 48 k-points, bands at 4 k-points): 46 s on 4 vCPUs (AMD EPYC).", "Our DFT code, r²SCAN DFPT permittivity and Born charges with their ground state (24 atoms, 30 k-points): 20 min on 16 vCPUs (AMD EPYC).", "Our DFT code, r²SCAN DFPT Γ-point phonons with their ground state (24 atoms, 30 k-points): 3.2 h on 16 vCPUs (AMD EPYC).", "pydefect, finite-size charge corrections, 25 runs: 2 to 4 s each on 4 vCPUs (AMD EPYC), summing to 75 s.", "Its runs, timed or not, include those on the perfect crystal, and any on an element, but not those behind its hull of competing phases."]}}